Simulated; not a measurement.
{"formula": "BaPdSb", "space_group": "P-6m2", "property": "surface energy and work function", "of": {"face": "(1 0 -1 0)", "terminations": ["half a plane of Ba, with Pd at 1.32 Å beneath it as cut", "half a plane of Ba, with Sb at 1.32 Å beneath it as cut"]}, "method": {"name": "r²SCAN+rVV10 on a slab", "program": "dft", "known_error": "In our r²SCAN tests, work functions were 0.2 eV too low on average and up to 0.7 (37 faces of 16 crystals), and five elements' mean surface energies within 21% of measurement; compounds' are untested."}, "notes": ["The surface stress is rough: in our test on one face of a metal, it went from 0.8 to 1.9 N/m with the mesh and the thickness.", "The cut leaves half of one plane on each side, and a face that ends in a whole plane can have very different values.", "The cut breaks 13.4 Ba–Pd (3.60 Å), 13.4 Ba–Sb (3.60 Å) and 4.5 Pd–Sb (2.64 Å) bonds per nm², for the two new faces together.", "The slab's two sides differ, so its energy and stress are their means, and any pair of numbers is in the order of the terminations.", "The slab is bare and stoichiometric. A learned potential (PET-OMat) chose its cut and starting positions, from which r²SCAN+rVV10 relaxed it, with its middle held. A reconstruction may have been missed, and no other thickness was tried.", "The values leave out spin–orbit coupling."], "values": {"mean_surface_energy_J_per_m2": 1.09, "work_function_eV": [2.33, 2.72], "mean_tensile_surface_stress_averaged_over_directions_N_per_m": -0.3, "outer_atoms_move_out_from_slab_middle_A": [{"Ba": -0.35}, {"Ba": -0.25}]}, "structure": {"cell": {"a": 4.577, "c": 4.903}, "sites": [["Ba", "1a", 0, 0, 0], ["Pd", "1d", "1/3", "2/3", 0.5], ["Sb", "1f", "2/3", "1/3", 0.5]], "relaxed_in": "r²SCAN+rVV10", "starting_structure": "a calculated one, made by putting other elements into a structure from the Materials Project or the Crystallography Open Database and relaxing it with the learned potential PET-OMat", "slab": {"atoms": 24, "thickness_A": 15.9, "surface_cell": {"a": 4.58, "b": 9.81, "gamma": 90.0}}}, "ground_state": {"method": "r²SCAN+rVV10", "program": "dft", "energy_above_hull_meV_per_atom": 0, "magnetic_order": "none"}, "notes_on_the_results": {"notes": ["Another cut of this face gives 1.02 J/m², as the mean of its two sides."]}, "run_times": {"this_property": ["The learned potential PET-OMat, first guess at the structure, which DFT may not use (3 atoms): 7 s on 4 vCPUs (AMD EPYC).", "The learned potential PET-OMat, screening and relaxations of candidate slabs, 3 runs (at most 112 atoms): from 17 s (1 face) to 97 s (12 faces) on 16 vCPUs, summing to 2.2 min.", "r²SCAN+rVV10 relaxation in a fixed cell, 4 runs (cell with vacuum): from 30 s (12 atoms, 64 k-points, 5 steps) to 81 s (24 atoms, 32 k-points, 5 steps) on 16 vCPUs (Intel Xeon), summing to 3.7 min.", "r²SCAN+rVV10 single point, 5 runs: from 29 s (6 atoms, 1,176 k-points) to 90 s (24 atoms, 72 k-points, cell with vacuum) on 16 vCPUs (Intel Xeon), summing to 4.3 min.", "r²SCAN+rVV10 single point, 3 runs: from 45 s (3 atoms, 2,448 k-points) to 94 s (3 atoms, 3,168 k-points) on 4 vCPUs (AMD EPYC), summing to 3.5 min.", "Together these used 3.0 vCPU-hours.", "These runs were for 4 cuts of its faces together."]}}